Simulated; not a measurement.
{"formula": "C7H5BrO3", "space_group": "P-1", "property": "refractive index and optical absorption", "method": {"name": "r²SCAN+rVV10 by independent particles, moved to HSE06's gap, without excitons, local fields, phonons or spin–orbit coupling", "program": "dft", "known_error": "In our tests on three crystals of molecules or rare-gas atoms the refractive index was 6 to 9% too high, partly because their relaxed cells are denser than the measured ones."}, "notes": ["Local fields, which are strong in a molecule or a molecular ion, would lower the index most along its bonds, and can halve the birefringence, though they hardly changed a carbonate's.", "The onsets rest on HSE06's gap, which is too narrow in such crystals, and leave out excitons, which lower a real edge and so take back much of that error, or reverse it. In our two tests, that gap lay 0.3 and 0.4 eV above the measured edge of absorption.", "Coordinates of k are in the reciprocal axes of the conventional cell.", "The remaining notes are on the crystal's structure and ground state.", "In a crystal of molecules, the gap in r²SCAN+rVV10 was typically 35 to 45% narrower than by G₀W₀ in our tests."], "caution": "Some of these results are doubtful; see the notes after them.", "values": {"refractive_index_at_long_wavelengths": 1.81, "electronic_permittivity": 3.28, "refractive_index_at_589_nm": 1.87, "refractive_index_at_589_nm_by_polarisation": {"at 19° from b": 1.52, "at 29° from a": 1.96, "at 46° from c": 2.09}, "birefringence_at_long_wavelengths": 0.504, "birefringence_at_589_nm": 0.565, "abbe_number": 18, "onset_of_direct_absorption_at_1_per_μm_eV": 3.67, "onset_above_band_gap_eV": 0.06, "onset_of_direct_absorption_at_10_per_μm_eV": 3.82, "direct_absorption_at_589_nm_per_μm": 0, "efficiency_of_an_ideal_solar_cell_0.5_μm_thick_by_direct_absorption_percent": 0.6}, "structure": {"cell": {"a": 6.879, "b": 6.967, "c": 8.009, "alpha": 82.38, "beta": 74.04, "gamma": 71.19}, "sites": [["C", "2i", 0.0253, 0.3672, 0.2205], ["C", "2i", 0.046, 0.2883, 0.3946], ["C", "2i", 0.0872, 0.1441, 0.7288], ["C", "2i", 0.1082, 0.807, 0.3121], ["C", "2i", 0.1306, 0.7377, 0.477], ["C", "2i", 0.243, 0.2454, 0.436], ["C", "2i", 0.261, 0.1702, 0.6035], ["H", "2i", 0.1035, 0.087, 0.8585], ["H", "2i", 0.1633, 0.5302, 0.927], ["H", "2i", 0.2814, 0.7007, 0.5101], ["H", "2i", 0.3747, 0.3325, 0.2141], ["H", "2i", 0.4126, 0.1356, 0.6343], ["O", "2i", 0.1601, 0.6017, 0.8096], ["O", "2i", 0.1771, 0.4032, 0.1074], ["O", "2i", 0.4156, 0.2743, 0.3229], ["Br", "2i", 0.3472, 0.8336, 0.1332]], "relaxed_in": "r²SCAN+rVV10", "starting_structure": "a measured one from the Crystallography Open Database"}, "ground_state": {"method": "r²SCAN+rVV10", "program": "dft", "energy_above_hull_meV_per_atom": 201, "magnetic_order": "none"}, "notes_on_the_results": {"notes": ["Every transition is moved up by 0.78 eV, which makes the least direct gap 3.64 eV, as in HSE06. The band gap in HSE06 is 3.61 eV, and without phonons nothing is absorbed between the two.", "The transition across r²SCAN+rVV10's least direct gap, at a point near k = (0.29, 0.49, −0.07), is forbidden or nearly so: its Kane energy 2|p|²/m is under 0.01 eV. The first transition at that point whose mean Kane energy is 1 eV or more lies 1.46 eV higher.", "Some polarisation reaches 1 per μm at 3.65 eV, but from 4.34 to 4.83 eV none does, and only at 5.15 eV do they all. The first polarisation lies at 38° from a and the last at 14° from a, 24° apart. In between, the strongest absorption falls back to 0.00 per μm, at 4.49 eV.", "Up to 11 eV, the mean ε₂, smoothed by 0.1 eV, has 5 peaks, of which the lowest in energy and the most prominent are 3.1 at 4.0 eV, 7.4 at 5.3 eV, 4.8 at 6.6 eV and 2.7 at 9.3 eV.", "A weaker band lies below the main absorption, and the onset at 1 per μm may be either's."]}, "run_times": {"this_property": ["HSE06 single point with band energies (32 atoms, 36 k-points, bands at 8 k-points): 28 s on 16 vCPUs (AMD EPYC).", "r²SCAN+rVV10 single point with independent-particle optics (32 atoms, 48 k-points, 140 bands, k·p interpolation between the k-points): 32 s on 16 vCPUs (AMD EPYC).", "r²SCAN+rVV10 single point with independent-particle optics (32 atoms, 48 k-points, 1 k-point for the optics, 47 empty bands): 20 s on 16 vCPUs (AMD EPYC).", "Together these used 21 vCPU-minutes."]}}